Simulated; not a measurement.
{"formula": "Cu6TaNbSe8", "space_group": "F-43m", "property": "point defect", "of": {"defect": "Ni on Nb's site"}, "method": {"name": "r²SCAN supercell at one k-point, searched from several starting structures in PBEsol, corrected for its size, and set against HSE06's band edges", "program": "VASP 6.6.1, with our DFT code for the band edges and the permittivity, and pydefect 0.10.1 for the correction", "known_error": "Twenty-nine levels of Ti to Cu, nearly all in tetrahedral semiconductors, were 0.2 eV from measured ones on average, but both in gaps of over 3.5 eV were 0.8 too high; formation energies were 0.5 eV off for Schottky and Frenkel pairs, nearly all in halides, and a like calculation of neutral oxygen vacancies was 0.8 eV off."}, "notes": ["Where Ni has a partly filled d or f shell, its levels are less sure, since r²SCAN misplaces such a shell.", "The remaining notes are on the crystal's structure and ground state.", "r²SCAN puts Cu's and Ag's filled d levels too high, so such a compound's gap is typically 0.6 to 1.1 eV too narrow, and can close."], "caution": "Some of these results are doubtful; see the notes after them.", "structure": {"cell": {"a": 11.33}, "sites": [["Cu", "24f", 0.2503, 0, 0], ["Ta", "4a", 0, 0, 0], ["Nb", "4b", 0.5, 0.5, 0.5], ["Se", "16e", 0.1245, 0.1245, 0.1245], ["Se", "16e", 0.6247, 0.6247, 0.6247]], "relaxed_in": "r²SCAN", "starting_structure": "a calculated one from the Materials Project"}, "values": {"host_band_gap_eV": 2.3, "stable_charges": [1, 0, -1, -2], "transition_levels": [{"charges": "+1/0", "above_valence_band_eV": 0.56, "below_conduction_band_eV": 1.74}, {"charges": "0/-1", "above_valence_band_eV": 1.31, "below_conduction_band_eV": 0.99}, {"charges": "-1/-2", "above_valence_band_eV": 1.98, "below_conduction_band_eV": 0.32}], "formation_energy_with_fermi_level_at_valence_band_top_eV": {"+1": 0.27, "0": 0.82, "-1": 2.13, "-2": 4.12, "-3": 7.1}, "formation_energy_with_fermi_level_in_mid_gap_eV": 0.82, "growth_for_these_energies": {"favours_the_defect": "most", "chemical_potentials_from_elements_at_0_K_eV": {"Ni": -0.58, "Nb": -3.38}, "in_equilibrium_with": ["solid Cu₃TaSe₄ from the Materials Project", "solid CuSe from our own calculations", "solid Cu₃Se₂ from the Materials Project", "solid CuNi₂Se₄ from Alexandria"]}, "unpaired_electrons": {"+1": 0, "0": 1, "-1": 2, "-2": 3}, "capture_of_a_carrier": {"charge_before": -1, "captures": "hole", "zero_phonon_line_eV": 1.31, "relaxation_energy_eV": 0.06, "mean_phonon_energy_meV": null, "huang_rhys_factor": null, "classical_barrier_to_nonradiative_capture_eV": null, "emission_peak_if_radiative_eV": 1.25, "emission_width_at_300_K_eV": 0.13}}, "ground_state": {"method": "r²SCAN", "program": "our DFT code", "energy_above_hull_meV_per_atom": 0, "magnetic_order": "none"}, "notes_on_the_results": {"notes": ["Charges from +1 to −3 were calculated, in a supercell of 64 atoms whose images lie 11.3 Å apart. There, at one mean-value k-point, away from Γ, VASP relaxed 23 defect structures with PBEsol, and then, with r²SCAN, the best at each charge that the defect held. A relaxation stops, often at its first step in the second functional, once it is predicted to gain under 4 meV more in the first or 8 meV in the second, and that gain is counted. One that runs out of steps may have up to 50 meV left. The size correction (after Kumagai and Oba) uses a static permittivity of 7.0.", "Aligned by the mean electrostatic potential, HSE06's valence-band top lies 0.51 eV below r²SCAN's, and its conduction-band bottom 0.17 eV above r²SCAN's, whose gap is 1.63 eV with the supercell's settings. These values leave out spin–orbit coupling, which narrows the ground state's gap by 0.02 eV. Unless it is said below, a deep level stays put while those edges move, so its depth changes by that edge's shift.", "At a charge of −2, with three unpaired electrons and 49% of the atoms' spin on one Ni, it has 4 Se at 2.40 Å and 6 Cu at 2.79 Å, where Nb had 4 Se at 2.45 Å and 6 Cu at 2.83 Å. At a charge of −1, with two unpaired electrons and 55% of the atoms' spin on one Ni, it has 4 Se at 2.35 Å and 6 Cu at 2.72 to 2.94 Å, where Nb had 4 Se at 2.45 Å and 6 Cu at 2.83 Å. At a charge of 0, with one unpaired electron and 54% of the atoms' spin on one Ni, it has 4 Se at 2.32 Å and 6 Cu at 2.70 to 2.91 Å, where Nb had 4 Se at 2.45 Å and 6 Cu at 2.83 Å. At a charge of +1, it has 4 Se at 2.30 Å and 6 Cu at 2.77 to 2.84 Å, where Nb had 4 Se at 2.45 Å and 6 Cu at 2.83 Å.", "At a charge of −1 the defect can capture a hole from the valence-band top, which frees 1.31 eV. The atoms then move, by 2.0 amu^½ Å in mass-weighted distance, and give 0.06 eV to phonons, so the emission peaks at 1.25 eV. They relax too little within the cell for the phonons' energy to be told from noise, but by a classical estimate the band is 0.13 eV wide at half its height at 300 K. As it came, that energy is 19 meV, for a Huang–Rhys factor of 3.2, which is only for information. The two states' parabolas cross 6.4 eV up, which is the classical barrier to capture without light. Any error in HSE06's gap passes into these energies. This isn't the light of a transition within Ni's own d or f shells, which wasn't calculated. With so little relaxation the barrier can't be told from noise either. In our tests in GaN, this method's emission peaks were 0.15 to 0.9 eV too low.", "With the Fermi level less than 0.24 eV below the conduction-band bottom its energy is below zero, so it would form until it had pushed the Fermi level back.", "The size correction reaches 2.3 eV, so the energy at a charge of −3 is less sure. Only the nearest neighbours are listed, so longer bonds may be left out."]}, "run_times": {"this_property": ["Our DFT code, r²SCAN single point (16 atoms, 3×3×3 k-mesh): 14 s on 4 vCPUs (AMD EPYC).", "Our DFT code, HSE06 single point with band energies (16 atoms, 3×3×3 k-mesh, bands at 1 k-point): 56 s on 16 vCPUs (AMD EPYC).", "Our DFT code, r²SCAN single point with band energies (16 atoms, 4×4×4 k-mesh, bands at 4 k-points): 25 s on 4 vCPUs (AMD EPYC).", "Our DFT code, r²SCAN DFPT Γ-point phonons, permittivity and Born charges with their ground state (16 atoms, 4×4×4 k-mesh, further k-points of its own for the field's response): 63 s on 16 vCPUs (AMD EPYC).", "pydefect, finite-size charge corrections, 27 runs: 2 to 4 s each on 4 vCPUs, summing to 63 s.", "Its runs, timed or not, include those on the perfect crystal, and any on an element, but not those behind its hull of competing phases."]}}